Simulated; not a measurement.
{"formula": "Pb3P4O13", "space_group": "P-1", "property": "relaxed structure and formation energy", "method": {"name": "r²SCAN", "program": "dft", "known_error": "On oxides and halides in our tests, it missed measured formation enthalpies by 0.07 eV per atom and volumes by 1% on average. Its competing phases and elements may have used any of our builds. Put on one zero, their energies agreed within 0.13 meV per atom in nine of ten, but about one magnetic run in fifty ended in another state."}, "notes": ["A learned potential took the relaxation's first steps, and DFT finished it. No distortion of lower symmetry was looked for, except any that an order of spins or orbitals brings, so the crystal may be unstable against one.", "The values with spin–orbit coupling rest on a further run, with no atom moved. All the others leave it out. In our tests on four compounds of Pb, formation energies lay 0.12 eV per atom below measured enthalpies on average without the coupling, and 0.03 below with it.", "The hull is built from a list of measured and predicted phases of these elements, in the same method. Most of those were relaxed by a learned potential and then loosely by DFT, which in a few left the potential's cell as it was.", "Without spin–orbit coupling, which lowers free atoms of Tl, Pb, Bi and Po, the cohesive energy is too high.", "A label such as Pb1 counts that element's sites, in the structure's order.", "The formation energy is relative to fcc Pb, black P (measured enthalpies usually start from red P or else from white P, which lies higher) and O₂ molecules.", "Our list of phases has no other structure of this formula, so none was compared.", "The gap in r²SCAN is typically 20 to 30% too narrow, by our tests.", "With spin–orbit coupling a gap in r²SCAN is usually too narrow, so it needn't be nearer the real one than the gap without."], "caution": "Some of these results are doubtful; see the notes after them.", "values": {"formation_energy_eV_per_atom": -2.162, "energy_above_hull_meV_per_atom": 0, "cohesive_energy_eV_per_atom": 5.11, "band_gap_eV": 4.6, "gap_is_direct": false, "least_direct_gap_eV": 4.7, "density_g_per_cm3": 5.7, "volume_Å3_per_atom": 13.9, "magnetic_order": "none", "formation_energy_with_spin_orbit_eV_per_atom": -2.107, "band_gap_with_spin_orbit_eV": 4.17, "least_direct_gap_with_spin_orbit_eV": 4.27, "dimensions_of_bonding": 3, "is_polar": false, "nearest_neighbours_Å": {"P–O": 1.49, "Pb–O": 2.43}, "neighbours": {"Pb1": "7 O (5 at 2.44 to 2.65 and 2 at 2.99 Å) [1 more O at 3.12 Å]", "Pb2": "8 O at 2.48 to 2.92 Å [1 more O at 3.30 Å]", "Pb3": "7 O at 2.43 to 2.89 Å", "P1, P2, P3 and P4": "4 O at 1.49 to 1.64 Å", "O1, O3, O4 and O12": "1 P at 1.50 to 1.52 Å and 2 Pb at 2.46 to 2.73 Å", "O2, O9 and O11": "1 P at 1.49 to 1.52 Å and 2 Pb (1 at 2.43 to 2.57 and 1 at 2.78 to 2.90 Å)", "O5": "1 P at 1.54 Å and 3 Pb (1 at 2.48, 1 at 2.55 and 1 at 2.99 Å)", "O6, O7 and O8": "2 P at 1.58 to 1.64 Å (129 to 143° apart)", "O10": "1 P at 1.53 Å and 3 Pb (1 at 2.60, 1 at 2.71 and 1 at 2.92 Å)", "O13": "1 P at 1.50 Å and 2 Pb at 2.70 and 2.99 Å"}, "lowest_mixture_of_other_formulas": [{"formula": "Pb2P2O7", "space_group": "P-1", "share_of_atoms": 0.55, "formation_energy_eV_per_atom": -2.141, "structure_is_from": "the Materials Project"}, {"formula": "PbP2O6", "space_group": "P2_1/c", "share_of_atoms": 0.45, "formation_energy_eV_per_atom": -2.188, "structure_is_from": "the Materials Project"}], "energy_above_that_mixture_meV_per_atom": 0}, "measured": ["Measured at an unlisted temperature: a = 7.347 Å, b = 7.830 Å, c = 10.215 Å, α = 101.81°, β = 104.35° and γ = 94.27° (Acta Crystallographica C 43, 631, 1987; COD 1007160). The relaxed volume is 0.6% larger. In the measured cell, the relaxed fractional coordinates put every atom within 0.08 Å of its measured place.", "Measured: volume 13.81 Å³/atom (diffraction)."], "structure": {"cell": {"a": 7.371, "b": 7.857, "c": 10.224, "alpha": 102.07, "beta": 104.26, "gamma": 94.49}, "sites": [["Pb", "2i", 0.1933, 0.2307, 0.1495], ["Pb", "2i", 0.2542, 0.0218, 0.7707], ["Pb", "2i", 0.2934, 0.7729, 0.384], ["P", "2i", 0.1377, 0.4594, 0.8622], ["P", "2i", 0.1673, 0.1968, 0.4908], ["P", "2i", 0.3142, 0.8055, 0.0326], ["P", "2i", 0.3617, 0.5351, 0.6636], ["O", "2i", 0.0386, 0.1754, 0.582], ["O", "2i", 0.0374, 0.4849, 0.2182], ["O", "2i", 0.0745, 0.1483, 0.3353], ["O", "2i", 0.1165, 0.2832, 0.8952], ["O", "2i", 0.1574, 0.8872, 0.9465], ["O", "2i", 0.2279, 0.5982, 0.0054], ["O", "2i", 0.2353, 0.4083, 0.5239], ["O", "2i", 0.3001, 0.4632, 0.7841], ["O", "2i", 0.321, 0.7167, 0.6583], ["O", "2i", 0.3467, 0.1112, 0.5291], ["O", "2i", 0.3448, 0.8792, 0.1875], ["O", "2i", 0.4349, 0.4938, 0.3155], ["O", "2i", 0.4934, 0.8103, 0.9877]], "relaxed_in": "r²SCAN", "before_relaxation": {"source": "a measured one from the Crystallography Open Database", "space_group": "P-1", "cell": {"a": 7.347, "b": 7.83, "c": 10.215, "alpha": 101.81, "beta": 104.35, "gamma": 94.27}, "sites": [["Pb", "2i", 0.1958, 0.2288, 0.1477], ["Pb", "2i", 0.2536, 0.0184, 0.7688], ["Pb", "2i", 0.2926, 0.772, 0.3816], ["P", "2i", 0.1386, 0.459, 0.8612], ["P", "2i", 0.1688, 0.1964, 0.4901], ["P", "2i", 0.3146, 0.8039, 0.0295], ["P", "2i", 0.3614, 0.5343, 0.6613], ["O", "2i", 0.034, 0.178, 0.579], ["O", "2i", 0.039, 0.484, 0.215], ["O", "2i", 0.076, 0.147, 0.335], ["O", "2i", 0.12, 0.284, 0.893], ["O", "2i", 0.152, 0.887, 0.949], ["O", "2i", 0.224, 0.599, 0.003], ["O", "2i", 0.241, 0.404, 0.524], ["O", "2i", 0.3, 0.462, 0.781], ["O", "2i", 0.316, 0.715, 0.656], ["O", "2i", 0.348, 0.113, 0.53], ["O", "2i", 0.354, 0.878, 0.185], ["O", "2i", 0.436, 0.493, 0.313], ["O", "2i", 0.494, 0.808, 0.982]]}}, "notes_on_the_results": {"notes": ["Through its 7 O, Pb1 shares a face with 1 Pb, edges with 3 Pb, and corners with 7 P. Through its 8 O, Pb2 shares a face with 1 Pb, edges with 3 Pb and 2 P, and corners with 1 Pb and 4 P. Through its 7 O, Pb3 shares edges with 4 Pb, and corners with 1 Pb and 7 P. Through their 4 O, P1 and P4 each share corners with 4 Pb and 2 P (P–O–P 129 to 143°). Through their 4 O, P2 and P3 each share an edge with 1 Pb, and corners with 5 Pb and 1 P (P–O–P 129°).", "The relaxed crystal is itself among the listed phases, one from the Materials Project, and the Materials Project or the COD lists a sample in its space group.", "No moments survive from a start with parallel spins.", "The band gap is indirect, from the zone-boundary point k = (0, 0, 0.5) to the zone-boundary point k = (0.5, 0.5, −0.5). The least direct gap lies at the zone-boundary point k = (0.5, 0.5, −0.5). Here k is in the reciprocal axes of the conventional cell.", "Its band edges weren't searched for again with spin–orbit coupling, so its gap with that may be too wide."]}, "run_times": {"relaxation_and_ground_state": ["The learned potential PET-MAD, first guess at the structure, which DFT may not use (40 atoms): 14 s on 4 vCPUs (Intel Xeon).", "r²SCAN single point (40 atoms, 18 k-points, spin-polarised): 15 s on 16 vCPUs (AMD EPYC).", "r²SCAN single point (40 atoms, 12 k-points): 17 s on 4 vCPUs (AMD EPYC).", "r²SCAN relaxation, 2 runs (40 atoms): 22 s (18 k-points, 8 steps) and 31 s (80 k-points, 2 steps) on 16 vCPUs (AMD EPYC).", "r²SCAN single point with band energies, 3 runs (40 atoms, 18 k-points): from 22 s (bands at 45 k-points) to 36 s (bands at 107 k-points) on 16 vCPUs (AMD EPYC), summing to 86 s.", "r²SCAN+SOC single point with band energies (40 atoms, 12 k-points, bands at 13 k-points): 29 s on 16 vCPUs (AMD EPYC).", "Together these used 51 vCPU-minutes."]}}